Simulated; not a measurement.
{"formula": "BiInO3", "space_group": "Pna2_1", "property": "lattice thermal conductivity", "of": {"temperature_K": 300}, "method": {"name": "the phonons' Boltzmann equation with three-phonon, four-phonon and isotope scattering, and wave-like tunnelling between branches, on forces from r²SCAN", "program": "The DFT code, phono3py 4.13 and FourPhonon 1.3, with our own scripts for the force constants", "known_error": "In our test of r²SCAN near 300 K on 7 crystals with such strongly damped phonons, it was typically a factor of 1.4 from the measured value, and mostly too low."}, "notes": ["The crystal is taken as perfectly ordered, and any mixing of its elements on one kind of site, as in a solid solution, would usually lower the conductivity, and greatly if their masses differ widely.", "The conductivity is a mean over directions, for the perfect lattice as it is at 0 K, whether or not that survives to this temperature.", "The force constants were fitted to the forces in 70 randomly displaced supercells, with Born charges found by perturbation theory with r²SCAN.", "The strongest bonds set the cubic forces' share, which says little of a loosely held atom.", "The carriers' medians are weighted by the heat that each mode carries, and that of the free path needn't be the product of the other two. These medians follow whichever modes still carry the heat, so more scattering can raise them.", "Branches are counted from the lowest at each wavevector.", "The phonons' mesh has 315 wavevectors, and a listed mode's share of the heat is that of all its equivalent wavevectors together. The modes nearest Γ also stand for the longer waves that the mesh misses, so their shares, and those of the lowest frequencies, depend on the mesh.", "Tunnelling between branches is in the conductivity, and is left out of the shares of the heat and of the medians. Tunnelling isn't calculated again for any figure in grains, with one isotope or without four-phonon scattering.", "The grains' walls are taken to scatter every phonon.", "Wavevectors q are in the reciprocal axes of the conventional cell.", "The vibrations are calculated without spin–orbit coupling, which can shift them with such heavy atoms.", "The remaining notes are on the crystal's structure and ground state.", "With spin–orbit coupling a gap in r²SCAN is usually too narrow, so it needn't be nearer the real one than the gap without."], "caution": "Some of these results are doubtful; see the notes after them.", "structure": {"cell": {"a": 5.965, "b": 5.624, "c": 8.436}, "sites": [["Bi", "4a", 0.062, 0.0049, 0], ["In", "4a", 0.0023, 0.5023, 0.2208], ["O", "4a", 0.0457, 0.611, 0.4619], ["O", "4a", 0.1671, 0.163, 0.2254], ["O", "4a", 0.2045, 0.197, 0.6427]], "relaxed_in": "r²SCAN", "starting_structure": "a calculated one from the Materials Project"}, "values": {"conductivity_W_per_m_K": 3.1, "conductivity_by_axis_W_per_m_K": {"a": 3.4, "b": 3.0, "c": 2.9}, "isotopically_pure_conductivity_W_per_m_K": 3.1, "conductivity_in_100_nm_grains_W_per_m_K": 2.1, "lattice_thermal_diffusivity_mm2_per_s": 1.3, "isochoric_heat_capacity_MJ_per_m3_K": 2.46, "heat_carriers": {"median_free_path_nm": 50, "median_speed_km_per_s": 2.2, "median_lifetime_ps": 17, "percent_of_heat_capacity_that_carries_half_the_heat": 0.43}, "frequency_below_which_heat_is_carried_cm-1": {"50%": 38, "90%": 135}, "percent_of_heat_by_frequency_cm-1": {"0 to 20": 10, "20 to 40": 45, "40 to 60": 23, "60 to 80": 6, "80 to 100": 4, "100 to 120": 1, "120 to 140": 3, "140 to 160": 2, "160 to 180": 1, "180 to 200": 1, "over 200": 5}, "percent_of_heat_by_branch": {"1": 22, "2": 36, "3": 19, "4": 2, "5": 2, "6": 1, "7 to 60": 18}, "modes_that_carry_the_most_heat": [{"branch": 2, "at": "q = (0, 0, 1/5)", "equivalent_wavevectors": 2, "frequency_cm-1": 20, "speed_km_per_s": 2.5, "lifetime_ps": 100, "percent_of_heat": 4.5}, {"branch": 2, "at": "q = (1/7, 0, 0)", "equivalent_wavevectors": 2, "frequency_cm-1": 21, "speed_km_per_s": 2.6, "lifetime_ps": 94, "percent_of_heat": 4.4}, {"branch": 2, "at": "q = (0, 1/9, 0)", "equivalent_wavevectors": 2, "frequency_cm-1": 17, "speed_km_per_s": 2.5, "lifetime_ps": 130, "percent_of_heat": 4.2}, {"branch": 2, "at": "q = (1/7, 1/9, 0)", "equivalent_wavevectors": 4, "frequency_cm-1": 27, "speed_km_per_s": 2.5, "lifetime_ps": 56, "percent_of_heat": 4.0}, {"branch": 3, "at": "q = (1/7, 0, 0)", "equivalent_wavevectors": 2, "frequency_cm-1": 38, "speed_km_per_s": 4.4, "lifetime_ps": 26, "percent_of_heat": 3.6}, {"branch": 3, "at": "q = (0, 0, 1/5)", "equivalent_wavevectors": 2, "frequency_cm-1": 34, "speed_km_per_s": 4.2, "lifetime_ps": 27, "percent_of_heat": 3.3}, {"branch": 1, "at": "q = (0, 0, 1/5)", "equivalent_wavevectors": 2, "frequency_cm-1": 19, "speed_km_per_s": 2.4, "lifetime_ps": 76, "percent_of_heat": 3.0}, {"branch": 2, "at": "q = (1/7, 1/9, 1/5)", "equivalent_wavevectors": 8, "frequency_cm-1": 31, "speed_km_per_s": 2.2, "lifetime_ps": 29, "percent_of_heat": 2.9}], "heat_capacity_weighted_anharmonic_linewidth_percent_of_frequency": 4.0, "cubic_forces_at_classical_thermal_displacements_percent_of_harmonic": 16, "four_phonon_percent_of_heat_carrying_phonons_scattering": 11, "tunnelling_percent_of_conductivity": 15}, "ground_state": {"method": "r²SCAN", "program": "dft", "energy_above_hull_meV_per_atom": 29, "magnetic_order": "none"}, "notes_on_the_results": {"notes": ["The conductivity would be 11% higher without four-phonon scattering, and unchanged in the relaxation-time approximation.", "Our own correction for the longest sound waves, which phono3py's mesh samples poorly, gives 17% of the conductivity.", "At 300 K its phonons are strongly damped. Heat then also shifts their frequencies, which is left out, and can change the value by a third or more.", "A separate calculation of its harmonic spectrum, by frozen waves, found no imaginary mode at its own wavevectors.", "The remaining notes are on the crystal's structure and ground state.", "Without spin–orbit coupling, a wide gap in r²SCAN of an oxide of Bi is typically within about 10% of the measured edge of absorption."]}, "run_times": {"this_property": ["Drawing of randomly displaced supercells: 2 s on 4 vCPUs (AMD EPYC).", "r²SCAN single point, 64 runs: from 8 s (60 atoms, 6 k-points) to 28 s (100 atoms, 6 k-points) on 16 vCPUs, summing to 16 min.", "r²SCAN single point, 10 runs: from 16 s to 30 s (both of those: 60 atoms, 4 k-points) on 4 vCPUs, summing to 3.2 min.", "r²SCAN DFPT permittivity and Born charges with their ground state (20 atoms, 36 k-points, further k-points of its own for the field's response): 14 s on 16 vCPUs (AMD EPYC).", "phono3py and FourPhonon, phonon Boltzmann transport with three-phonon scattering and randomly sampled four-phonon processes, after a fit of force constants to given forces (20 atoms, 315 three-phonon q-points): 5.0 min on 16 vCPUs (AMD EPYC).", "Together these used 5.9 vCPU-hours."]}}